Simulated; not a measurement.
{"formula": "KTlCdBr4", "space_group": "P2_1/m", "property": "electric field gradients and quadrupole couplings", "method": {"name": "r²SCAN+rVV10", "program": "dft", "known_error": "In our tests on 74 crystals, 83 quadrupole couplings of various elements lay typically 10% from the measured ones, and within 25% four times in five, though small ones can be far off."}, "notes": ["The gradients are for atoms at rest. Vzz is the tensor's principal value of largest size. A coupling is the size of eQVzz/h, for the isotope's tabulated quadrupole moment Q (Stone, IAEA, INDC(NDS)-0833, 2021). A site's number counts its element's sites in the structure's order.", "Spin–orbit coupling is left out, which can move the gradients at and beside Tl. In our tests it moved some heavy elements' by next to nothing, and Bi's in Bi₂Se₃ by over half.", "We haven't compared a gradient at Tl with measurement, so the known error doesn't cover it.", "The remaining notes are on the crystal's structure and ground state.", "Without spin–orbit coupling, the gap in r²SCAN+rVV10 of a halide of Tl or Pb is typically about 10% too narrow.", "With spin–orbit coupling a gap in r²SCAN+rVV10 is usually too narrow, so it needn't be nearer the real one than the gap without."], "caution": "Some of these results are doubtful; see the notes after them.", "values": {"sites": {"K": {"Vzz_1e21_V_per_m2": 0.83, "asymmetry": 0.95, "isotope": "39K", "quadrupole_coupling_size_MHz": 1.22, "highest_NQR_line_MHz": 0.693}, "Tl": {"Vzz_1e21_V_per_m2": -4.56, "asymmetry": 0.89}, "Cd": {"Vzz_1e21_V_per_m2": 3.53, "asymmetry": 0.47}, "Br1": {"Vzz_1e21_V_per_m2": 24.7, "asymmetry": 0.04, "Vzz_axis": "towards a neighbouring Cd", "isotope": "79Br", "quadrupole_coupling_size_MHz": 185, "highest_NQR_line_MHz": 92.4}, "Br2": {"Vzz_1e21_V_per_m2": 25.9, "asymmetry": 0.07, "Vzz_axis": "towards a neighbouring Cd", "isotope": "79Br", "quadrupole_coupling_size_MHz": 193, "highest_NQR_line_MHz": 96.8}, "Br3": {"Vzz_1e21_V_per_m2": 15.2, "asymmetry": 0.07, "Vzz_axis": "towards a neighbouring Cd", "isotope": "79Br", "quadrupole_coupling_size_MHz": 114, "highest_NQR_line_MHz": 56.9}}}, "structure": {"cell": {"a": 7.574, "b": 7.421, "c": 8.86, "beta": 107.71}, "sites": [["K", "2e", 0.23, 0.25, 0.0627], ["Tl", "2e", 0.2432, 0.25, 0.5582], ["Cd", "2e", 0.7662, 0.25, 0.1969], ["Br", "2e", 0.5686, 0.25, 0.9012], ["Br", "2e", 0.5779, 0.25, 0.3947], ["Br", "4f", -0.0089, 0.0115, 0.747]], "relaxed_in": "r²SCAN+rVV10", "starting_structure": "a calculated one from the Alexandria database"}, "ground_state": {"method": "r²SCAN+rVV10", "program": "dft", "energy_above_hull_meV_per_atom": 53, "magnetic_order": "none"}, "notes_on_the_results": {"notes": ["By Löwdin's projections, Br1's p orbital along the axis of Vzz holds 1.74 electrons, and the two across it 1.94 each on average; Br2's p orbital along the axis of Vzz holds 1.73 electrons, and the two across it 1.92 each on average; Br3's p orbital along the axis of Vzz holds 1.81 electrons, and the two across it 1.88 each on average. These counts move charge from anions to cations, so they compare only between sites with like neighbours, and to about 0.03 electron. In our tests such counts followed large changes of a gradient, but not always those of about 10%.", "Where the asymmetry is near 1, Vzz's sign and axis say little."]}, "run_times": {"this_property": ["r²SCAN+rVV10 single point with electric field gradients (14 atoms, 90 k-points): 14 s on 16 vCPUs (Intel Xeon).", "r²SCAN+rVV10 single point (14 atoms, 90 k-points): 18 s on 16 vCPUs (Intel Xeon).", "Together these used 8.5 vCPU-minutes."]}}